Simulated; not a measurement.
{"formula": "CaB3O3(OH)5·H2O", "space_group": "P-1", "property": "surface energy and band edges", "of": {"face": "(2 1 2)", "termination": "H, with OH (out of BO3H3) at 0.73 Å, CaOH2 (out of CaBO3H2) at 1.52 Å, half a plane of O at 1.65 Å, H at 2.49 Å, half a plane of O at 2.60 Å, BO2 (out of CaBO3H2) at 2.83 Å, BO at 2.96 Å, BO3H3 at 3.20 Å, 2 H at 3.37 Å, BO2H2 (out of BO3H3) at 3.55 Å, BO at 3.78 Å, CaBO3H2 at 3.96 Å, 2 O at 4.14 Å and H at 4.98 Å beneath it as cut"}, "method": {"name": "r²SCAN+rVV10 on a slab, with HSE06 for the band edges that are marked so", "program": "dft", "known_error": "In our tests on ten faces, ionisation energies were on average 0.4 eV off in HSE06 and 0.8 in r²SCAN, and up to 1.1 and 1.7 too low (MgO), and seven faces' affinities 0.3 and 0.4 eV off on average, and up to 0.9 and 1.2; the surface energy is untested."}, "notes": ["The band edges are the crystal's own, and leave out the face's states in the gap.", "Layers, chains or molecules can stay where the learned potential left them, with forces under the limit, so the outer atoms' moves are unsure.", "The cut isn't flat, but goes round some atoms.", "The cut breaks 6.0 Ca–O (2.42 to 2.43 Å) bonds per nm², besides 10.4 H···O (1.75 to 2.17 Å) hydrogen bonds, for the two new faces together.", "The slab is bare and stoichiometric. A learned potential (PET-OMat) chose its cut and starting positions, from which r²SCAN+rVV10 relaxed it, with its middle held. A reconstruction may have been missed.", "The remaining notes are on the crystal's structure and ground state.", "The gap in r²SCAN+rVV10 is typically 20 to 30% too narrow, by our tests."], "caution": "Some of these results are doubtful; see the notes after them.", "structure": {"cell": {"a": 6.416, "b": 6.546, "c": 8.17, "alpha": 86.74, "beta": 89.57, "gamma": 77.45}, "sites": [["Ca", "2i", 0.2446, 0.4907, 0.1237], ["H", "2i", 0.0538, 0.8734, 0.2854], ["H", "2i", 0.0603, 0.3345, 0.4013], ["H", "2i", 0.1516, 0.0404, 0.0849], ["H", "2i", 0.2242, 0.4552, 0.4748], ["H", "2i", 0.2699, 0.7593, 0.5604], ["H", "2i", 0.3344, 0.0795, 0.4001], ["H", "2i", 0.3574, 0.8214, 0.8442], ["B", "2i", 0.1684, 0.208, 0.8676], ["B", "2i", 0.3011, 0.5408, 0.7622], ["B", "2i", 0.4909, 0.1787, 0.6983], ["O", "2i", 0.0415, 0.8374, 0.1734], ["O", "2i", 0.1487, 0.437, 0.8453], ["O", "2i", 0.198, 0.6584, 0.6161], ["O", "2i", 0.2088, 0.1591, 0.0416], ["O", "2i", 0.2114, 0.3488, 0.3971], ["O", "2i", 0.3331, 0.0897, 0.7621], ["O", "2i", 0.3442, 0.929, 0.393], ["O", "2i", 0.3794, 0.6728, 0.8794], ["O", "2i", 0.4949, 0.3841, 0.7174]], "relaxed_in": "r²SCAN+rVV10", "starting_structure": "a measured one from the Crystallography Open Database", "slab": {"atoms": 320, "thickness_A": 19.9, "surface_cell": {"a": 10.35, "b": 13.27, "gamma": 102.0}}}, "values": {"surface_energy_J_per_m2": 0.56, "ionisation_energy_eV": 6.21, "electron_affinity_eV": 0.0, "ionisation_energy_hse06_eV": 7.06, "electron_affinity_hse06_eV": -0.52, "filled_surface_states_above_valence_top_eV": 0.24, "tensile_surface_stress_averaged_over_directions_N_per_m": 0.2, "outer_atoms_move_out_from_slab_middle_A": {"H": 0.07}}, "ground_state": {"method": "r²SCAN+rVV10", "program": "dft", "energy_above_hull_meV_per_atom": 2, "magnetic_order": "none"}, "notes_on_the_results": {"notes": ["The slab's lowest empty level lies 0.6 eV below the crystal's conduction band. It isn't counted as a state of the face, since it is bound by under 0.7 eV, if at all, and so probably spreads into the vacuum.", "The gap is wider than any in our tests, so the band edges may be off by more than in those."]}, "run_times": {"this_property": ["The learned potential PET-OMat, first guess at the structure, which DFT may not use (40 atoms): 27 s on 4 vCPUs (AMD EPYC).", "The learned potential PET-OMat, screening and relaxations of candidate slabs, 5 runs: from 12 s (at most 128 atoms) to 9.8 min (at most 200 atoms, 1 face) on 16 vCPUs, summing to 31 min.", "r²SCAN+rVV10 relaxation in a fixed cell, 8 runs (cell with vacuum): from 20 s (80 atoms, 6 k-points, 7 steps) to 3.1 min (320 atoms, 4 k-points, 8 steps) on 16 vCPUs, summing to 9.2 min.", "r²SCAN+rVV10 single point, 15 runs: from 6 s (40 atoms, 48 k-points) to 1.9 min (320 atoms, 4 k-points, cell with vacuum) on 16 vCPUs, summing to 7.1 min.", "r²SCAN+rVV10 single point with band energies, 6 runs: from 5 s (40 atoms, 18 k-points, bands at 1 k-point) to 4.5 min (320 atoms, 4 k-points, bands at 14 k-points, cell with vacuum) on 16 vCPUs, summing to 7.7 min.", "HSE06 single point with band energies (40 atoms, 18 k-points, bands at 1 k-point): 15 s on 16 vCPUs (AMD EPYC).", "HSE06 single point, 4 runs (cell with vacuum): from 30 s (80 atoms, 4 k-points) to 3.3 min (200 atoms, 2 k-points) on 16 vCPUs (AMD EPYC), summing to 5.1 min.", "Together these used 16 vCPU-hours.", "These runs were for 4 cuts of its faces together."]}}